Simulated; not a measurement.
{"formula": "MgSe", "space_group": "Fm-3m", "property": "surface energy and band edges", "of": {"face": "(2 1 0)", "termination": "MgSe, with MgSe at 1.22 Å beneath it as cut"}, "method": {"name": "r²SCAN on a slab, with HSE06 for the band edges that are marked so", "program": "dft", "known_error": "In our tests on ten faces, ionisation energies were on average 0.4 eV off in HSE06 and 0.8 in r²SCAN, and up to 1.1 and 1.7 too low (MgO), and seven faces' affinities 0.3 and 0.4 eV off on average, and up to 0.9 and 1.2; the surface energy is untested."}, "notes": ["The cut breaks 17.9 Mg–Se (2.74 Å) bonds per nm², for the two new faces together.", "The slab is bare and stoichiometric. A learned potential (PET-OMat) chose its cut and starting positions, from which r²SCAN relaxed it, with its middle held. A reconstruction may have been missed.", "The remaining notes are on the crystal's structure and ground state.", "A real form can lie above another if it is made at high pressure or temperature. DFT can also misrank two forms, as r²SCAN puts rutile above anatase, and hcp Co above bcc.", "The gap in r²SCAN is typically 20 to 30% too narrow, by our tests."], "structure": {"cell": {"a": 5.473}, "sites": [["Mg", "4a", 0, 0, 0], ["Se", "4b", 0.5, 0.5, 0.5]], "relaxed_in": "r²SCAN", "starting_structure": "a measured one from the Crystallography Open Database", "slab": {"atoms": 36, "thickness_A": 22.0, "surface_cell": {"a": 5.47, "b": 6.7, "gamma": 114.1}}}, "values": {"surface_energy_J_per_m2": 0.61, "ionisation_energy_eV": 5.5, "electron_affinity_eV": 3.03, "ionisation_energy_hse06_eV": 5.75, "electron_affinity_hse06_eV": 3.09, "gap_at_face_eV": 2.47, "tensile_surface_stress_averaged_over_directions_N_per_m": 0.6, "outer_atoms_move_out_from_slab_middle_A": {"Mg": -0.27, "Se": 0.1}}, "ground_state": {"method": "r²SCAN", "program": "dft", "energy_above_hull_meV_per_atom": 11, "magnetic_order": "none"}, "notes_on_the_results": {"notes": ["Another cut of this face gives 0.64 J/m².", "The remaining notes are on the crystal's structure and ground state.", "The crystal lies 11 meV per atom above another structure of this formula, one from the Materials Project in space group P6_3mc."]}, "run_times": {"this_property": ["The learned potential PET-OMat, first guess at the structure, which DFT may not use (2 atoms): 8 s on 4 vCPUs (Intel Xeon).", "The learned potential PET-OMat, screening and relaxations of candidate slabs, 3 runs (at most 128 atoms): from 32 s (1 face) to 50 s (7 faces) on 16 vCPUs (AMD EPYC), summing to 1.9 min.", "r²SCAN relaxation in a fixed cell, 2 runs (25 k-points, cell with vacuum, 4 steps): 21 s (12 atoms) and 35 s (16 atoms) on 4 vCPUs (AMD EPYC).", "r²SCAN relaxation in a fixed cell, 8 runs (cell with vacuum): from 32 s (26 atoms, 9 k-points, 3 steps) to 3.4 min (72 atoms, 6 k-points, 4 steps) on 16 vCPUs (AMD EPYC), summing to 13 min.", "r²SCAN single point, 12 runs: from 2 s (2 atoms, 324 k-points) to 61 s (52 atoms, 3 k-points, cell with vacuum) on 4 vCPUs (AMD EPYC), summing to 4.7 min.", "r²SCAN single point, 7 runs (cell with vacuum): from 21 s (36 atoms, 16 k-points) to 98 s (72 atoms, 8 k-points) on 16 vCPUs (AMD EPYC), summing to 5.1 min.", "r²SCAN single point with band energies, 2 runs: 2 s (2 atoms, 6×6×6 k-mesh, bands at 1 k-point) and 30 s (16 atoms, 36 k-points, bands at 23 k-points, cell with vacuum) on 4 vCPUs (AMD EPYC).", "r²SCAN single point with band energies, 4 runs (cell with vacuum): from 58 s (36 atoms, 16 k-points, bands at 26 k-points) to 4.6 min (72 atoms, 8 k-points, bands at 18 k-points) on 16 vCPUs (AMD EPYC), summing to 8.3 min.", "HSE06 single point with band energies (2 atoms, 6×6×6 k-mesh, bands at 1 k-point): 7 s on 16 vCPUs (Intel Xeon).", "HSE06 single point, 5 runs (cell with vacuum): from 28 s (12 atoms, 16 k-points) to 40 min (52 atoms, 3 k-points) on 16 vCPUs (AMD EPYC), summing to 68 min.", "Together these used 26 vCPU-hours.", "These runs were for 5 cuts of its faces together."]}}